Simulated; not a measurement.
{"material": "amorphous As₄₃Ga₂₁S₂₇Se₉", "family": "infrared chalcogenide glasses", "design": {"base": "As", "second": "S", "second_percent": 27, "third": "Ga", "third_percent": 21, "fourth": "Se", "fourth_percent": 9}, "nominal_atomic_percent": {"As": 43.0, "Ga": 21.0, "S": 27.0, "Se": 9.0}, "method": "One cell of this glass, which learned potentials quenched from the melt and DFT then relaxed. One cell's values scatter about the glass's. The melts were cooled under a load, which was chosen to bring six trial glasses near their measured densities. So fast a quench leaves more disorder than a real glass has, and the composition may really crystallise or unmix. VASP then calculated the cells in r²SCAN+rVV10 at one k-point, without spin. A cell counts as relaxed if no force is over 0.15 eV/Å. A learned potential proposes how the ions follow a strain or a field, and directions in which it slides are pinned. That can leave one cell's modulus a fifth too high. The moduli are Voigt's averages, an upper bound. Neighbours are counted within 0.4 Å of the sum of their covalent radii but not across four-membered rings, and their means are over the atoms. The mean bond length averages each kind of bond's median. The formation energy is from the elements' crystals and molecules, whose runs had their own cutoff and k-meshes, with no correction. The electrons' responses are plain r²SCAN's. The spectrum is of independent electrons on a finer mesh, with the empty bands raised by HSE06's shift. Tauc's line is fitted where α is 100,000 to 400,000 per cm. The index is at 1550 nm, from that spectrum alone. The index leaves out the defects' absorption, below the Tauc gap or under 0.25 eV in r²SCAN. A nearly gapless cell's index can be a fifth from the others'.", "check_against_measurements": {"summary": "Against measurements on chalcogenide films and glasses, this method's mean error, and its root-mean-square error in a change, were: density 3% low and 4% (32 cases, and 1 with no value); Young's modulus 14% low and 20% (32 cases); index 7% high and 11% (18 cases); dielectric constant κ 4% high and 24% (8 cases, and 2 with no value); Tauc gap 22% low and 29% (27 cases). Over amorphous materials of all sorts, they were 1% high and 2% for 50 bond lengths, and 1% high and 13% for 53 coordination numbers. Between like materials the Tauc gap did no better than predicting no change. There were too few cases to judge dielectric constant κ. No formation energy or thermal conductivity was compared.", "properties": {"density": {"bar": "met", "least_change_taken_as_resolved": "10%"}, "Young's modulus": {"bar": "missed, with an error in a change of 20%, against a bar of 13% and 44% for predicting no change", "least_change_taken_as_resolved": "22%"}, "refractive index": {"bar": "missed, with an error in a change of 11%, against a bar of 3.5% and 22% for predicting no change", "least_change_taken_as_resolved": "13%"}, "mean bond length": {"bar": "missed, with an error in a change of 2.7% among films, against a bar of 2% and 22% for predicting no change", "least_change_taken_as_resolved": "4%"}, "mean coordination number": {"bar": "missed, with an error in a change of 13% (15% among films), against a bar of 10% and 69% for predicting no change", "least_change_taken_as_resolved": "17%"}}, "failed": {"Tauc gap, between like materials": "an error in a change of 29%, against a bar of 9% and 24% for predicting no change"}}, "atoms_in_the_cell": {"As": 43, "Ga": 21, "S": 27, "Se": 9}, "density_g_per_cm3": 4.096, "youngs_modulus_gpa": 32.222, "mean_coordination": 3.06, "mean_bond_length_angstrom": 2.395, "formation_energy_ev_per_atom": -0.265, "static_dielectric_constant": 12.149, "refractive_index": 2.891, "tauc_gap_ev": 1.509, "bulk_modulus_gpa": 23.193, "shear_modulus_gpa": 12.701, "electronic_dielectric_constant": 8.796, "hse06_gap_between_levels_at_gamma_ev": 0.953, "failures": [], "structure_from_the_learned_potential": {"cubic_cell_side_angstrom": 13.607, "positions_angstrom": {"As": [[4.466, 6.168, 11.436], [3.36, 8.329, 10.938], [8.146, 3.39, 8.64], [0.506, 6.187, 11.1], [13.127, 3.924, 11.092], [6.846, 9.639, 6.596], [2.482, 1.167, 13.364], [12.58, 2.219, 7.972], [9.27, 4.807, 6.976], [11.524, 4.163, 9.22], [4.696, 0.906, 12.267], [3.418, 8.216, 0.681], [6.613, 10.439, 1.819], [6.171, 3.718, 10.02], [3.665, 1.532, 7.015], [5.39, 5.865, 9.182], [2.073, 11.457, 1.137], [1.007, 11.845, 12.547], [12.34, 10.902, 2.876], [4.749, 12.138, 13.011], [1.697, 1.427, 5.404], [11.398, 1.802, 5.796], [1.343, 1.058, 11.16], [7.264, 7.431, 9.656], [0.577, 3.461, 6.418], [2.46, 4.756, 11.539], [1.319, 6.103, 8.741], [0.463, 12.625, 2.707], [2.537, 8.224, 8.567], [9.125, 2.677, 5.647], [8.64, 8.301, 5.547], [11.656, 9.472, 12.344], [7.378, 6.287, 6.291], [9.712, 2.917, 10.484], [0.529, 9.427, 12.334], [1.152, 9.147, 1.112], [4.274, 9.697, 2.443], [8.089, 1.272, 7.448], [3.428, 0.161, 10.234], [3.111, 11.54, 11.259], [1.568, 3.145, 9.889], [9.949, 0.478, 8.906], [8.251, 13.442, 10.612]], "Ga": [[4.367, 0.798, 3.491], [11.713, 11.736, 6.186], [11.082, 6.675, 2.249], [9.921, 3.869, 1.604], [10.987, 10.373, 0.915], [7.918, 8.749, 3.154], [10.128, 13.043, 12.107], [7.937, 4.464, 11.601], [11.018, 0.638, 1.056], [10.067, 10.552, 9.485], [2.411, 3.557, 0.166], [7.493, 5.549, 4.002], [6.412, 10.667, 11.96], [2.868, 6.068, 1.771], [4.173, 4.143, 4.608], [1.497, 11.008, 6.719], [6.029, 3.108, 1.626], [4.871, 7.903, 3.938], [12.423, 8.519, 8.013], [4.754, 12.172, 5.612], [13.196, 9.071, 4.383]], "S": [[9.68, 12.277, 0.632], [7.107, 9.275, 13.543], [1.019, 4.941, 1.209], [9.787, 8.503, 1.707], [8.29, 6.717, 11.476], [3.42, 12.441, 3.829], [2.776, 2.524, 3.661], [11.691, 9.448, 6.071], [13.17, 6.48, 7.444], [11.297, 5.233, 0.507], [9.693, 5.21, 3.545], [4.408, 4.496, 0.81], [1.665, 9.573, 5.012], [5.367, 0.881, 5.649], [6.767, 11.296, 5.091], [5.703, 0.912, 1.717], [10.534, 8.417, 9.221], [11.513, 11.414, 11.079], [5.046, 8.362, 6.129], [11.106, 1.402, 12.497], [6.298, 3.593, 3.876], [9.957, 1.854, 2.55], [6.505, 6.935, 2.559], [13.252, 0.405, 1.171], [9.911, 11.979, 7.671], [7.908, 11.242, 10.145], [13.594, 12.695, 6.865]], "Se": [[5.483, 9.199, 10.143], [10.686, 12.133, 4.052], [12.534, 3.574, 4.682], [3.091, 6.231, 4.184], [7.807, 4.191, 0.425], [0.724, 9.809, 8.871], [4.127, 3.871, 6.955], [3.627, 11.625, 7.594], [13.066, 6.899, 3.506]]}}, "structure_relaxed_by_dft": {"cubic_cell_side_angstrom": 13.642, "positions_angstrom": {"As": [[4.476, 6.192, 11.365], [3.355, 8.344, 10.872], [8.252, 3.434, 8.595], [0.55, 6.152, 11.074], [13.214, 3.877, 11.028], [6.912, 9.681, 6.68], [2.59, 1.164, 13.31], [12.644, 2.394, 7.873], [9.334, 4.873, 6.835], [11.582, 4.293, 9.201], [4.836, 1.087, 12.231], [3.394, 8.093, 0.508], [6.487, 10.672, 1.762], [6.26, 3.754, 9.981], [3.562, 1.671, 7.121], [5.49, 5.908, 9.154], [1.997, 10.966, 1.519], [1.264, 11.775, 12.851], [12.295, 10.797, 2.956], [4.904, 12.411, 13.094], [1.627, 1.537, 5.498], [11.348, 1.758, 5.782], [1.51, 0.94, 11.05], [7.316, 7.477, 9.862], [0.481, 3.653, 6.249], [2.504, 4.702, 11.409], [1.331, 6.101, 8.706], [0.541, 12.362, 3.16], [2.502, 8.252, 8.509], [9.099, 2.713, 5.561], [8.608, 8.357, 5.474], [11.745, 9.52, 12.393], [7.36, 6.344, 6.296], [9.792, 3.022, 10.434], [0.577, 9.426, 12.378], [1.042, 8.717, 1.061], [4.145, 9.725, 2.229], [8.136, 1.302, 7.417], [3.682, 0.07, 10.258], [3.267, 11.543, 11.422], [1.583, 3.035, 9.761], [10.063, 0.427, 8.752], [8.524, 0.085, 10.672]], "Ga": [[4.353, 0.8, 3.602], [11.649, 11.738, 6.216], [10.927, 6.74, 2.222], [9.887, 3.878, 1.486], [10.992, 10.448, 0.895], [7.788, 8.931, 3.156], [10.424, 13.209, 12.144], [7.979, 4.485, 11.65], [11.404, 0.625, 1.14], [10.073, 10.6, 9.608], [2.483, 3.559, 0.026], [7.288, 5.675, 3.982], [6.45, 10.864, 11.976], [2.948, 5.993, 1.723], [4.103, 4.163, 4.593], [1.374, 11.012, 6.744], [6.04, 3.094, 1.575], [4.653, 8.019, 4.06], [12.402, 8.545, 8.137], [4.766, 12.231, 5.779], [13.075, 8.96, 4.475]], "S": [[9.854, 12.444, 0.627], [6.997, 9.425, 13.611], [1.077, 4.884, 1.156], [9.692, 8.643, 1.721], [8.145, 6.754, 11.795], [3.608, 12.35, 3.838], [2.711, 2.502, 3.689], [11.625, 9.448, 6.185], [13.165, 6.527, 7.474], [11.151, 5.374, 0.411], [9.442, 5.257, 3.367], [4.522, 4.528, 0.677], [1.543, 9.566, 5.009], [5.28, 0.931, 5.792], [6.847, 11.452, 5.32], [5.614, 0.918, 1.775], [10.491, 8.443, 9.345], [11.658, 11.44, 11.101], [4.974, 8.57, 6.189], [11.698, 1.335, 12.639], [6.236, 3.655, 3.825], [10.31, 1.942, 2.57], [6.269, 7.159, 2.579], [13.616, 0.29, 1.719], [9.843, 11.957, 7.72], [7.984, 11.474, 10.273], [13.538, 12.726, 6.84]], "Se": [[5.539, 9.264, 10.179], [10.678, 12.142, 4.048], [12.544, 3.332, 4.438], [2.96, 6.27, 4.15], [7.985, 3.143, 0.087], [0.689, 9.845, 8.92], [4.128, 3.98, 6.946], [3.472, 11.697, 7.664], [12.844, 6.8, 3.616]]}}, "run_times": ["melt and quench on a learned NEP in LAMMPS, and an anneal on PET-MAD-S 1.6, 6 runs (100 atoms): 1,408 to 1,564 s each on 4 vCPUs (AMD EPYC).", "r²SCAN+rVV10 relaxation in VASP, 6 runs (100 atoms): 268 to 930 s each on 16 vCPUs (AMD EPYC, Intel Xeon).", "r²SCAN response to a field in VASP, 3 runs (100 atoms): 1,107 to 4,191 s each on 16 vCPUs (AMD EPYC, Intel Xeon).", "r²SCAN+rVV10 force constants in VASP, 3 runs (100 atoms): 432 to 1,183 s each on 16 vCPUs (AMD EPYC, Intel Xeon).", "r²SCAN+rVV10 elastic constants in VASP, 6 runs (100 atoms): 862 to 1,085 s each on 16 vCPUs (AMD EPYC).", "HSE06 levels in VASP, 4 runs (100 atoms): 109 to 199 s each on 16 vCPUs (AMD EPYC, Intel Xeon).", "r²SCAN optical spectrum in VASP, 4 runs (100 atoms): 579 to 621 s each on 16 vCPUs (AMD EPYC, Intel Xeon).", "r²SCAN response to a field in VASP, with no result: 136 s on 16 vCPUs (AMD EPYC)."]}